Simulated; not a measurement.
{"formula": "Bi2O2(TeO3)", "space_group": "Aem2", "property": "phonon spectrum", "method": {"name": "harmonic phonons by finite displacements in r²SCAN+rVV10", "program": "The DFT code for the forces and phonopy 4.13 for the interpolation, with our own scripts for the force constants and sums", "known_error": "In our tests of r²SCAN on insulators without moments, the highest optical frequency at Γ, without any longitudinal shift, was typically 1.3% from the measured one (91 crystals) and the entropy at 298 K 1.2% (62), with nine in ten within about 6 and 4%, but one soft polar mode was 30% too low."}, "notes": ["The force constants are from frozen waves at 6 distinct wavevectors, on a superlattice that is at least 10 Å across.", "The LO–TO splitting is from Born charges and ε∞ found by perturbation theory with r²SCAN.", "The optical frequencies at Γ are without the shift of the longitudinal modes.", "The sums over the modes are given whether or not the crystal survives to each temperature, and leave out anharmonicity and thermal expansion.", "An instability between the calculated wavevectors could be missed, as could a weak one to a uniform strain.", "The Debye temperature is that of a Debye spectrum with the same mean frequency, and can lie far from the usual one, which rests on the sound waves.", "The dispersion's lines are in the reciprocal axes of the conventional cell, and run from Γ up to the wave that doubles the primitive cell. A point with * is interpolated, which is least sure for the lowest branches, and can make a real mode imaginary. At ζ = 0 the longitudinal modes have their shift for that direction. Only the lowest and the highest modes are listed, and … stands for the rest.", "Wavevectors q are in the reciprocal axes of the conventional cell. After ≡ comes the shortest equivalent one.", "The vibrations are calculated without spin–orbit coupling, which can shift them with such heavy atoms.", "The remaining notes are on the crystal's structure and ground state.", "Without spin–orbit coupling, a wide gap in r²SCAN+rVV10 of an oxide of Bi is typically within about 10% of the measured edge of absorption."], "caution": "Some of these results are doubtful; see the notes after them.", "structure": {"cell": {"a": 11.542, "b": 16.442, "c": 5.497}, "sites": [["Bi", "4c", 0.1208, 0.25, 0], ["Bi", "4c", 0.3763, 0.25, 0.4822], ["Bi", "8d", 0.1088, 0.085, 0.4682], ["Te", "8d", 0.3685, 0.0797, 0.9602], ["O", "4a", 0, 0, 0.2671], ["O", "4c", 0.2095, 0.25, 0.3492], ["O", "8d", 0.0186, 0.1606, 0.1884], ["O", "8d", 0.2349, 0.0454, 0.1216], ["O", "8d", 0.2965, 0.1593, 0.7682], ["O", "8d", 0.4336, 0.1449, 0.2061]], "relaxed_in": "r²SCAN+rVV10", "starting_structure": "a measured one from the Crystallography Open Database"}, "values": {"has_imaginary_modes": false, "highest_frequency_cm-1": 767, "optical_frequencies_at_gamma_cm-1": [31, 49, 51, 55, 57, 59, 62, 62, 63, 68, 71, 74, 76, 77, 81, 83, 84, 87, 89, 96, 101, 103, 108, 112, 113, 114, 115, 119, 123, 127, 132, 133, 139, 140, 144, 146, 152, 155, 160, 161, 166, 180, 184, 196, 206, 211, 211, 228, 235, 240, 248, 251, 267, 276, 276, 277, 291, 292, 296, 313, 318, 322, 342, 349, 350, 352, 357, 369, 394, 397, 430, 434, 467, 499, 518, 519, 521, 567, 586, 623, 628, 643, 646, 649, 656, 665, 670, 701, 737, 739, 740, 754, 766], "highest_longitudinal_frequency_at_gamma_cm-1": 767, "frequencies_at_zone_boundary_cm-1": {"q = (1/2, 0, 0)": [20, 21, 32, 37, 38, 48, 48, 56, 56, 61, 64, 65, 67, 72, 73, 74, 77, 80, 84, 87, 90, 90, 96, 98, 100, 111, 113, 114, 115, 123, 123, 127, 130, 131, 132, 135, 138, 145, 149, 150, 156, 160, 161, 168, 184, 195, 201, 204, 207, 208, 235, 237, 242, 246, 247, 267, 275, 278, 278, 289, 294, 304, 316, 319, 325, 344, 349, 350, 359, 367, 369, 394, 397, 430, 434, 473, 499, 518, 519, 566, 584, 584, 619, 640, 644, 646, 652, 657, 666, 669, 732, 736, 738, 740, 763, 766], "q = (1/2, 0, 1) ≡ (1/2, 1, 0)": [27, 36, 39, 40, 44, 48, 51, 52, 61, 61, 68, 68, 72, 74, 75, 77, 78, 80, 83, 84, 92, 101, 102, 103, 105, 108, 111, 114, 118, 118, 120, 121, 125, 135, 136, 138, 142, 143, 145, 153, 156, 157, 158, 171, 188, 196, 202, 205, 207, 211, 220, 227, 240, 257, 258, 269, 277, 278, 284, 285, 292, 305, 312, 316, 318, 343, 348, 352, 360, 366, 371, 394, 396, 444, 463, 467, 485, 514, 519, 556, 563, 582, 617, 634, 646, 652, 655, 666, 685, 691, 703, 727, 744, 750, 754, 763], "q = (0, 0, 1) ≡ (0, 1, 0)": [28, 35, 36, 44, 46, 47, 54, 58, 62, 62, 64, 69, 71, 72, 74, 77, 80, 82, 85, 89, 90, 96, 97, 103, 106, 109, 111, 113, 117, 120, 122, 123, 127, 128, 133, 139, 142, 142, 143, 146, 154, 159, 172, 176, 182, 198, 203, 204, 210, 215, 219, 233, 241, 254, 267, 269, 276, 276, 283, 291, 293, 302, 310, 312, 318, 341, 350, 355, 357, 368, 370, 394, 395, 443, 459, 466, 494, 516, 523, 550, 558, 584, 624, 629, 635, 656, 660, 666, 684, 688, 707, 727, 739, 753, 753, 764], "q = (0, 1/2, 1/2)": [34, 34, 51, 51, 52, 52, 58, 58, 64, 64, 67, 67, 77, 77, 79, 79, 81, 81, 83, 83, 92, 92, 98, 98, 102, 102, 108, 108, 112, 112, 123, 123, 135, 135, 140, 140, 143, 143, 155, 155, 162, 162, 172, 172, 179, 179, 204, 204, 212, 212, 225, 225, 255, 255, 272, 272, 278, 278, 287, 287, 315, 315, 322, 322, 330, 330, 351, 351, 373, 373, 408, 408, 440, 440, 448, 448, 476, 476, 529, 529, 567, 567, 622, 622, 628, 628, 669, 669, 686, 686, 729, 729, 744, 744, 754, 754], "q = (1/2, 1/2, 1/2)": [37, 37, 50, 50, 53, 53, 57, 57, 63, 63, 65, 65, 77, 77, 80, 80, 83, 83, 86, 86, 91, 91, 97, 97, 104, 104, 106, 106, 116, 116, 123, 123, 133, 133, 139, 139, 141, 141, 155, 155, 162, 162, 173, 173, 183, 183, 203, 203, 213, 213, 227, 227, 257, 257, 269, 269, 280, 280, 284, 284, 313, 313, 323, 323, 328, 328, 351, 351, 373, 373, 408, 408, 440, 440, 448, 448, 474, 474, 530, 530, 566, 566, 623, 623, 628, 628, 669, 669, 686, 686, 729, 729, 744, 744, 754, 754]}, "dispersion_cm-1": {"(ζ, 0, 0)": {"ζ = 0": [0, 0, 0, 31, 49, 51, 55, 57, 59, 62, 63, 63, 68, 71, 74, 76, 77, "…", 737, 739, 740, 764, 766], "ζ = 1/4*": [13, 13, 22, 31, 44, 50, 54, 57, 58, 61, 63, 63, 68, 72, 73, "…", 737, 739, 740, 763, 766], "ζ = 1/2": [20, 21, 32, 37, 38, 48, 48, 56, 56, 61, 64, 65, 67, 72, 73, "…", 736, 738, 740, 763, 766]}, "(0, ζ, 0)": {"ζ = 0": [0, 0, 0, 44, 49, 51, 55, 58, 59, 62, 63, 68, 70, 71, 74, 76, 77, "…", 739, 740, 741, 754, 766], "ζ = 1/2*": [18, 22, 32, 45, 46, 47, 56, 57, 60, 62, 62, 66, 71, 74, 74, "…", 730, 740, 749, 753, 765], "ζ = 1": [28, 35, 36, 44, 46, 47, 54, 58, 62, 62, 64, 69, 71, 72, 74, "…", 727, 739, 753, 753, 764]}, "(0, 0, ζ)": {"ζ = 0": [0, 0, 0, 31, 49, 51, 57, 57, 59, 62, 63, 64, 68, 73, 74, 76, 77, "…", 737, 740, 742, 754, 767], "ζ = 1/2*": [30, 41, 46, 51, 52, 54, 57, 60, 62, 63, 66, 73, 73, 75, 78, "…", 730, 743, 745, 753, 757], "ζ = 1": [28, 35, 36, 44, 46, 47, 54, 58, 62, 62, 64, 69, 71, 72, 74, "…", 727, 739, 753, 753, 764]}}, "density_of_states": {"bin_width_cm-1": 40, "percent_of_modes": [3, 14, 14, 12, 5, 6, 6, 5, 6, 3, 2, 3, 2, 2, 2, 3, 3, 2, 5, 1]}, "mean_frequency_cm-1": 280, "mean_frequency_by_element_cm-1": {"Bi": 105, "Te": 181, "O": 371}, "debye_temperature_of_the_mean_frequency_K": 538, "widest_gap_cm-1": 30, "branch_groups": [{"branches": 82, "range_cm-1": [0, 587], "kinetic_energy_percent": {"O": 58, "Bi": 29, "Te": 13}}, {"branches": 14, "range_cm-1": [617, 767], "kinetic_energy_percent": {"O": 91}}], "zero_point_energy_meV_per_atom": 52.1, "vibrational_free_energy_meV_per_atom": {"50 K": 51, "100 K": 48, "200 K": 31, "298 K": 6, "600 K": -109, "1000 K": -319}, "vibrational_entropy_J_per_K_mol_atoms": {"50 K": 4.0, "100 K": 10.4, "200 K": 20.7, "298 K": 28.4, "600 K": 44.0, "1000 K": 56.3}, "isochoric_heat_capacity_J_per_K_mol_atoms": {"50 K": 6.6, "100 K": 12.0, "200 K": 17.7, "298 K": 20.6, "600 K": 23.6, "1000 K": 24.4}, "isochoric_specific_heat_at_298_K_J_per_g_K": 0.263, "mean_on_site_force_constant_N_per_m": {"Bi": 202, "Te": 496, "O": 171}, "rms_displacement_along_one_axis_at_298_K_Å": {"Bi": 0.093, "Te": 0.091, "O": 0.132}, "rms_displacement_along_one_axis_at_0_K_Å": {"Bi": 0.033, "Te": 0.036, "O": 0.068}, "rms_displacement_by_axis_at_298_K_Å": {"Bi": {"a": 0.092, "b": 0.098, "c": 0.088}, "Te": {"a": 0.092, "b": 0.09, "c": 0.091}, "O": {"a": 0.127, "b": 0.142, "c": 0.125}}}, "measured": ["Measured on Bi2TeO5 (Aem2): highest zone-centre phonon 762 cm⁻¹ (nanostructure, 20 nm, Raman)."], "ground_state": {"method": "r²SCAN+rVV10", "program": "dft", "energy_above_hull_meV_per_atom": 0, "magnetic_order": "none"}, "notes_on_the_results": {"notes": ["The zone's boundary is listed only where a wave doubles the cell. The softest mode there has 89% of its kinetic energy on Bi, and moves the atoms mostly along b. Bi moves furthest.", "The displacements are rough, since they rest on long waves that slide layers, chains or molecules past one another."]}, "run_times": {"this_property": ["r²SCAN+rVV10 single point, 227 runs: from 24 s (32 atoms, 48 k-points) to 2.6 min (64 atoms, 24 k-points) on 16 vCPUs (AMD EPYC), summing to 5.0 h.", "r²SCAN DFPT permittivity and Born charges with their ground state (32 atoms, 45 k-points, further k-points of its own for the field's response): 54 s on 16 vCPUs (AMD EPYC).", "phonopy, phonon spectrum and thermal properties from given force constants (32 atoms): 18 s on 4 vCPUs (Intel Xeon).", "phonopy, phonon density of states from given force constants (32 atoms): 6 s on 4 vCPUs (Intel Xeon).", "phonopy, phonon dispersion from given force constants (32 atoms): 3 s on 4 vCPUs (Intel Xeon).", "Together these used 81 vCPU-hours."]}}